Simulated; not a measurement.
{"formula": "Ca3InP3", "space_group": "Pnma", "property": "pair of antisites", "of": {"defect": "Ca and In on each other's sites", "charge": 0}, "method": {"name": "r²SCAN supercell, relaxed in a fixed cell", "program": "dft", "known_error": "It wasn't checked against measurement; in our tests larger cells changed it by up to 0.52 eV, and may change it by more where the two atoms aren't neighbours or leave their sites."}, "notes": ["Two nearby atoms of unlike elements, from among Ca and In, were exchanged in a supercell of 84 atoms that repeats every 12.1 Å, and all atoms were relaxed in the fixed cell.", "Only the neutral defect was calculated, though in a crystal with a gap a charged one may cost less.", "An element's sites are numbered in the order in which the structure lists them.", "The remaining notes are on the crystal's structure and ground state.", "The gap in r²SCAN is typically 20 to 30% too narrow, by our tests."], "structure": {"cell": {"a": 12.064, "b": 4.145, "c": 13.512}, "sites": [["Ca", "4c", 0.0665, 0.25, 0.1016], ["Ca", "4c", 0.2698, 0.25, 0.2896], ["Ca", "4c", 0.3471, 0.25, 0.0053], ["In", "4c", 0.0508, 0.25, 0.7], ["P", "4c", 0.0511, 0.25, 0.367], ["P", "4c", 0.1028, 0.25, 0.8865], ["P", "4c", 0.2526, 0.25, 0.6287]], "relaxed_in": "r²SCAN", "starting_structure": "a calculated one from the Materials Project"}, "values": {"energy_to_exchange_two_nearby_atoms_eV": 1.33}, "ground_state": {"method": "r²SCAN", "program": "dft", "energy_above_hull_meV_per_atom": 0, "magnetic_order": "none"}, "notes_on_the_results": {"notes": ["The cheapest pair is Ca2–In (3.23 Å), whose exchange takes 1.33 eV.", "The mean distance to the atoms that were nearest to each site goes from 2.93 to 2.86 Å with In on Ca2's site (5 P, which end at 2.65 to 3.50 Å) and from 2.59 to 2.76 Å with Ca on In's site (4 P). Those atoms are each site's nearest before the swap, and needn't be so afterwards.", "The crystal's gap in r²SCAN is 1.31 eV, and the swap leaves no level deep in it, and no free electrons or holes.", "A learned potential (PET-OMat) gave DFT its first guesses, and found no other low minimum by pushing the atoms around this pair, leaving aside any in which it goes back. Also relaxed: Ca1–In (3.67 Å), 0.24 eV higher; Ca3–In (3.57 Å), 0.69 eV higher; Ca3–In (3.71 Å), 0.99 eV higher."]}, "run_times": {"this_property": ["The learned potential PET-OMat, relaxations of a supercell with an antisite pair (84 atoms, 4 defect positions): 54 s on 16 vCPUs (AMD EPYC).", "r²SCAN relaxation in a fixed cell, 5 runs (84 atoms, 4 k-points): from 33 s (6 steps) to 41 s (5 steps) on 16 vCPUs (AMD EPYC), summing to 3.1 min.", "r²SCAN single point, 9 runs (84 atoms): from 38 s to 51 s (both of those: 4 k-points, spin-polarised) on 16 vCPUs (AMD EPYC), summing to 6.5 min.", "r²SCAN single point, 2 runs (28 atoms): 15 s (12 k-points) and 24 s (24 k-points) on 4 vCPUs (AMD EPYC).", "Together these used 2.8 vCPU-hours.", "Its runs, timed or not, include those on the perfect crystal."]}}